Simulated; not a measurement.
{"property": "formation energy and charge levels of a defect in a 2D semiconductor or insulator", "host": "monolayer WSe₂ (2H) under 2% biaxial tension", "formula": "WSe2", "defect": "an adatom of Pt", "symbol": "Pt_ad", "series": ["Adatoms on monolayer WSe₂ under 2% biaxial tension, with what is put in changing", "Pt_ad in monolayer WSe₂, with the biaxial strain changing"], "method": "Plane-wave PAW DFT in our DFT code, on a free-standing monolayer that repeats only in its plane, with no symmetry and no vibrations. r²SCAN+rVV10 made 94 rough relaxations in a cell of 48 sites at one k-point, from different sites, remade bonds, random moves and net spins, and from the lowest neutral shapes among 120 relaxations in a learned potential. The search had no starts from the learned potential PET-MAD. In 3,051 other cases its starts gave a neutral form over 0.1 eV (4% of a typical gap) below the other first starts' in 1.0%, and such a form of another defect in 2.4%. That test covered only neutral states. r²SCAN+rVV10 relaxed the lowest few at each charge in the main cell of 108 sites at Γ, and HSE06, which has no dispersion here, relaxed the lowest few of those, and each charge's shape at the next. r²SCAN+rVV10 also tried HSE06's lowest. rev-vdW-DF2 relaxed only r²SCAN+rVV10's lowest, or failing that HSE06's. Each of these three functionals has its own lattice, which is strained and held. Forces were brought under 0.025 eV/Å. The charges from −2 to +2 were tried. The screened hybrid is a single point on HSE06's structure. It is r²SCAN with a share of exact exchange that follows the sheet's calculated screening, from 6% at short range to 100% at long range. Spin–orbit coupling is only in the values that name it, which are single points with any moment along the normal. Each listed charge's lowest state in the main cell was tested by our DFT code's search for lower electronic states. A charged cell is corrected to a lone defect by our own form of the dielectric-slab correction (after Komsa and others, Phys. Rev. X 4, 031044), with r²SCAN+rVV10's static polarisabilities and the far atoms' potentials.", "lab_check_and_known_error": "This kind missed its lab check for levels, sites and ionisation energies, and passed it for the type of doping. The levels were measured by tunnelling in Mo and W dichalcogenides on substrates, while these sheets are free, and are themselves uncertain by 0.1 to 0.35 eV. With spin–orbit shifts added, HSE06's one-electron levels missed 21 measured depths by 0.30 eV on average (14% of the gap, against a mark of 10%), mostly by being shallower, and ordered 87% of clearly different pairs rightly. Its charge transition levels missed 12 by 0.29 eV (15%), the screened hybrid's by 0.27 (14%), and both ordered only 55% rightly. HSE06 had the measured type of doping in 24 of 26 cases, and the site, shape or spin in 10 of 14, some of them measured on thicker crystals, and two hosts' ionisation energies missed by 3% on average. Before doubtful measurements were set aside those were 25 of 29, 10 of 15 and, for three hosts, 6%. No formation energy was checked against a measurement. In r²SCAN+rVV10, and mostly in Mo and W dichalcogenides, a cell about twice as large moved formation energies and levels by 0.02 eV on average (under 1% of the mean energy or gap), though a shallow carrier's can move by 0.2. In that functional VASP repeated 49 formation energies to 0.02 eV on average (0.7% of their mean size), and 99 levels to under 0.01 eV (0.3% of the gap). In 59 cases from across this kind, a search with three times the starts found an HSE06 state that was over 0.1 eV lower (4% of a typical gap) at 10 of 195 charges, by up to 0.85 eV, though at none in a Mo or W dichalcogenide.", "definitions": "A defect counts as named while its guests stay near their sites and no other atom leaves its own by most of a bond. Other defects of the same atoms, such as swaps, weren't searched in full. Charge transition levels are thermodynamic, between the lowest shapes and spins found at each charge, and include the weakly screened energy of charging a sheet in vacuum. Of the band gaps, only the screened hybrid's and G₀W₀'s have that energy too, so a level just beyond another method's edge (a negative depth) can be inside a free sheet's gap. The screened hybrid's depths can be a few tenths of an eV too large, as its gap is mostly wider than G₀W₀'s and lacks spin–orbit coupling. A substrate or a dielectric would narrow the gap, and make donors and acceptors shallower. A carrier spreads over the cell if its mean weight on the outer half of the atoms is over 60% of that on all. A charge that is only such a carrier isn't counted, and a method that doesn't hold a charge has no value for its levels. A defect that is positive at mid-gap acts as a donor, and one that is negative as an acceptor, while a neutral one may still be a deep trap. There two charges are given where a level lies within 0.1 eV, and a neutral defect's spread carrier counts as given up. The screening length is 2π times the in-plane polarisability. One-electron levels are Kohn–Sham eigenvalues above that method's valence band, aligned by the far atoms with no charge correction. They're among the ten bands on either side of the last filled one, less those that spread over the cell. Without spin or spin–orbit coupling each holds two electrons. HSE06's solid reservoirs have r²SCAN+rVV10's cells, which are scaled to its own minimum unless they hold layers, chains or molecules. In a limit that is rich in one of the host's elements, the monolayer sets the other's, and no further compound is considered. A method in which the monolayer is unstable against its elements has no such limits. Heights count from the bent sheet, and nearest atoms are in Å from the defect's middle, with z along the normal. Moments are Hirshfeld's. A small v is a vacancy.", "notes": ["HSE06 suits metals poorly, so its formation energies that rest on metallic Pt are less sure, though the levels don't rest on that. In HSE06, r²SCAN+rVV10 and rev-vdW-DF2 that metal has a cohesion of about 4.9, 6.1 and 5.9 eV an atom.", "In HSE06 the level to the charge +2 lies well inside the valence band, and isn't listed.", "In r²SCAN+rVV10 the level to the charge -1 lies well inside the conduction band, and isn't listed.", "At the charge -2, HSE06 didn't hold a further electron at the defect.", "In the screened hybrid the charge +1 is stable over less than 0.15 eV, which is within the method's error."], "host_values": {"lattice_constants_Å": {"HSE06": [3.353], "r²SCAN+rVV10": [3.365], "rev-vdW-DF2": [3.37]}, "bonds_in_HSE06_Å": {"W–Se": [2.54]}, "band_gap_eV": {"HSE06": 1.79, "screened hybrid": 2.29, "r²SCAN+rVV10": 1.46, "rev-vdW-DF2": 1.37, "r²SCAN+rVV10 with spin–orbit coupling": 1.17}, "valence_band_from_the_vacuum_eV": {"HSE06": -5.56, "screened hybrid": -5.84, "r²SCAN+rVV10": -5.44, "rev-vdW-DF2": -5.41, "r²SCAN+rVV10 with spin–orbit coupling": -5.17}, "static_screening_length_in_r²SCAN+rVV10_Å": 45.5, "formation_energy_eV_per_formula_unit": {"HSE06": -1.91, "r²SCAN+rVV10": -1.59, "rev-vdW-DF2": -1.45}}, "formation_energy_when_neutral_eV": {"from fcc Pt": {"HSE06": 2.74, "r²SCAN+rVV10": 3.23, "rev-vdW-DF2": 3.03}}, "energy_released_as_the_free_neutral_atom_joins_the_sheet_eV": {"HSE06": 2.12, "r²SCAN+rVV10": 2.87, "rev-vdW-DF2": 2.87}, "charge_with_the_Fermi_level_at_mid_gap": {"HSE06": "0", "screened hybrid": "0", "r²SCAN+rVV10": "0", "rev-vdW-DF2": "0"}, "charges_stable_within_the_gap": {"HSE06": [0], "screened hybrid": [1, 0]}, "charge_transition_levels": [{"transition": "(+1/0)", "from_the_vacuum_eV": {"HSE06": -5.75, "screened hybrid": -5.76, "r²SCAN+rVV10": -5.7}, "above_the_valence_band_eV": {"HSE06": -0.19, "screened hybrid": 0.08, "r²SCAN+rVV10": -0.26}, "below_the_conduction_band_eV": {"HSE06": 1.98, "screened hybrid": 2.2, "r²SCAN+rVV10": 1.72}}], "agreement_of_the_methods": "HSE06, r²SCAN+rVV10 and rev-vdW-DF2 agree on the sign of the formation energy from the elements, and span 0.49 eV, or 15% of the largest. HSE06, screened hybrid, r²SCAN+rVV10 and rev-vdW-DF2 agree on its charge at mid-gap. From the vacuum, the 3 functionals' (+1/0) levels span 0.06 eV, or 3% of HSE06's gap.", "states": [{"charge": 1, "method": "HSE06", "net_spin_μB": 1, "structure": "One Pt lies 1.21 Å beyond the sheet's outer plane of atoms, in line with a site of W along the normal, with 3 Se at 2.43 Å and 1 W at 2.75 Å.", "largest_moments_μB": ["Pt 0.23", "W 0.08", "W 0.08", "W 0.08", "W 0.08", "W 0.08", "W 0.08"], "Bader_charges_e": ["Pt -0.10"], "one_electron_levels_in_the_gap_eV": {"HSE06": ["0.30: down, empty, 48% on W, 34% on Se, 18% on Pt"]}, "charge_correction_eV": 0.75, "nearest_atoms": ["Pt 0.00 0.00 2.92", "Se 0.00 2.11 1.71", "Se 1.83 -1.06 1.71", "Se -1.83 -1.06 1.71", "W 0.00 0.00 0.17"]}, {"charge": 0, "method": "HSE06", "net_spin_μB": 0, "structure": "One Pt lies 1.19 Å beyond the sheet's outer plane of atoms, in line with a site of W along the normal, with 3 Se at 2.42 Å and 1 W at 2.74 Å.", "Bader_charges_e": ["Pt -0.20"], "one_electron_levels_in_the_gap_eV": {"HSE06": ["0.01: filled, 53% on W, 34% on Se, 13% on Pt"], "r²SCAN+rVV10 with spin–orbit coupling": []}, "nearest_atoms": ["Pt 0.00 0.00 2.90", "Se 0.00 2.13 1.76", "Se -1.84 -1.07 1.76", "Se 1.84 -1.07 1.76", "W 0.00 0.00 0.17"]}], "lowest_neutral_shapes_of_the_search": [{"method": "r²SCAN+rVV10, roughly, in the small cell", "above_the_lowest_eV": 0.0, "net_spin_μB": 0, "structure": "One Pt lies 1.15 Å beyond the sheet's outer plane of atoms, in line with a site of W along the normal, with 3 Se at 2.40 Å and 1 W at 2.72 Å."}, {"method": "r²SCAN+rVV10, roughly, in the small cell", "above_the_lowest_eV": 0.6, "net_spin_μB": 0, "structure": "One Pt lies 2.11 Å beyond the sheet's outer plane of atoms, in line with a site of Se along the normal, with 1 Se at 2.20 Å."}, {"method": "r²SCAN+rVV10, roughly, in the small cell", "above_the_lowest_eV": 0.7, "net_spin_μB": 0, "structure": "One Pt lies 1.55 Å beyond the sheet's outer plane of atoms, in a hollow, with 3 Se at 2.46 (×2) and 2.49 Å."}, {"method": "r²SCAN+rVV10, roughly, in the small cell", "above_the_lowest_eV": 1.18, "net_spin_μB": 2, "structure": "One Pt lies 1.88 Å beyond the sheet's outer plane of atoms, bridging two atoms, with 2 Se at 2.49 Å."}], "run_times": ["r²SCAN+rVV10 single point in our DFT code (48 atoms): 22 s on 4 vCPUs (AMD EPYC).", "r²SCAN+rVV10 rough relaxations of the search, up to eight in turn, in our DFT code, 17 runs (49 atoms): 212 to 2,280 s each on 4 vCPUs (AMD EPYC 9755, AMD EPYC 9845).", "relaxations with a learned potential, and not DFT (49 atoms): 7 s on one shared H100.", "r²SCAN+rVV10 single point in our DFT code, 5 runs (108 to 109 atoms): 76 to 284 s each on 16 vCPUs (AMD EPYC, AMD EPYC 9755, Intel Xeon).", "r²SCAN+rVV10 relaxation in our DFT code, 9 runs (109 atoms): 138 to 656 s each on 16 vCPUs (AMD EPYC 9755, Intel Xeon 6975P-C).", "HSE06 single point in our DFT code (108 atoms): 14 s on one H200.", "HSE06 relaxation in our DFT code, 4 runs (109 atoms): 13 to 22 s each on one H100.", "HSE06 search for a lower electronic state in our DFT code, 3 runs (109 atoms): 45 to 127 s each on one H100.", "r²SCAN+rVV10 search for a lower electronic state in our DFT code, 3 runs (109 atoms): 738 to 1,193 s each on 16 vCPUs (AMD EPYC 9755, Intel Xeon 6975P-C).", "screened hybrid single point in our DFT code (108 atoms): 36 s on one H100.", "screened hybrid single point with a search for a lower electronic state in our DFT code, 3 runs (109 atoms): 62 to 159 s each on one H100.", "rev-vdW-DF2 single point in our DFT code (108 atoms): 33 s on 16 vCPUs (AMD EPYC).", "rev-vdW-DF2 relaxation with a search for a lower electronic state in our DFT code, 3 runs (109 atoms): 131 to 522 s each on 16 vCPUs (AMD EPYC 9755).", "r²SCAN+rVV10 spin–orbit single point in our DFT code (108 atoms): 15 s on one H100.", "r²SCAN+rVV10 spin–orbit single point with a search for a lower electronic state in our DFT code, 3 runs (109 atoms): 28 to 53 s each on one H100."]}